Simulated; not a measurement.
{"formula": "Na4ZnP6O18·6H2O", "space_group": "P-1", "property": "elastic stiffness", "method": {"name": "r²SCAN, from the stresses under strains of about 1% with the atoms relaxed, at 0 K", "program": "dft", "known_error": "In our tests of r²SCAN on semiconductors and insulators without moments, the bulk modulus was typically 6% from the measured one (167 crystals), and the shear modulus 4%, mostly too high (57)."}, "notes": ["The constants are the independent ones, in Voigt's notation, with x along a and y in the plane of a and b.", "The first three moduli are a polycrystal's, as Hill's means of Reuss's and Voigt's bounds, and they give the sound speeds and the Debye temperature. The hydrostatic bulk modulus is a single crystal's, in the limit of zero pressure. The minimum conductivity is Cahill's estimate of what vibrations alone would carry in the same solid fully disordered, at high temperature, and isn't the crystal's.", "An elastically stable crystal can still have unstable vibrations.", "The remaining notes are on the crystal's structure and ground state.", "The gap in r²SCAN is typically 20 to 30% too narrow, by our tests."], "structure": {"cell": {"a": 7.351, "b": 9.092, "c": 9.225, "alpha": 64.41, "beta": 74.64, "gamma": 71.93}, "sites": [["Na", "2i", 0.1475, 0.1571, 0.5933], ["Na", "2i", 0.3692, 0.7823, 0.4771], ["Zn", "1a", 0, 0, 0], ["H", "2i", 0.2583, 0.4712, 0.4968], ["H", "2i", 0.3221, 0.7908, 0.0862], ["H", "2i", 0.1947, 0.687, 1.0771], ["H", "2i", 0.2858, 0.4184, 0.3555], ["H", "2i", 0.3407, 0.8427, 0.7938], ["H", "2i", 0.5204, 0.8911, 0.6707], ["P", "2i", 0.0418, 0.5664, 0.743], ["P", "2i", 0.1486, 0.1256, 0.2136], ["P", "2i", 0.3131, 0.2413, 0.8708], ["O", "2i", 0.014, 0.7038, 0.8188], ["O", "2i", 0.0594, 0.0033, 0.2046], ["O", "2i", 0.1141, 0.6409, 0.5647], ["O", "2i", 0.1348, 0.5018, 0.2031], ["O", "2i", 0.1791, 0.1649, 0.8424], ["O", "2i", 0.2184, 0.4361, 0.8333], ["O", "2i", 0.2312, 0.0769, 0.3631], ["O", "2i", 0.2372, 0.7937, 0.0181], ["O", "2i", 0.3167, 0.1741, 0.0626], ["O", "2i", 0.3256, 0.3781, 0.462], ["O", "2i", 0.3871, 0.8879, 0.6773], ["O", "2i", 0.4829, 0.7772, 0.2104]], "relaxed_in": "r²SCAN", "starting_structure": "a measured one from the Crystallography Open Database"}, "values": {"bulk_modulus_GPa": 32.4, "shear_modulus_GPa": 17.7, "young_modulus_GPa": 44.9, "poisson_ratio": 0.27, "elastically_stable": true, "elastic_constants_GPa": {"C11": 58.9, "C12": 18.8, "C13": 18.0, "C22": 66.8, "C23": 21.1, "C33": 56.2, "C44": 21.8, "C55": 15.2, "C66": 14.6, "C14": -3.2, "C15": 3.0, "C16": 2.6, "C24": 0.8, "C25": -2.8, "C26": 0.3, "C34": 1.2, "C35": 8.2, "C36": 2.4, "C45": 1.0, "C46": -0.3, "C56": -1.0}, "density_g_per_cm3": 2.35, "hydrostatic_bulk_modulus_GPa": 31.7, "bulk_modulus_bounds_GPa": [31.7, 33.1], "shear_modulus_bounds_GPa": [16.8, 18.6], "universal_anisotropy_index": 0.58, "bulk_over_shear_modulus": 1.83, "young_moduli_along_x_y_z_GPa": [49.5, 53.3, 41.8], "linear_compressibilities_along_x_y_z_per_TPa": [11.4, 7.41, 12.7], "longitudinal_sound_speed_km_per_s": 4.88, "transverse_sound_speed_km_per_s": 2.74, "mean_sound_speed_km_per_s": 3.05, "debye_temperature_K": 407, "minimum_lattice_thermal_conductivity_W_per_m_K": 1.2}, "ground_state": {"method": "r²SCAN", "program": "dft", "energy_above_hull_meV_per_atom": 24, "magnetic_order": "none"}, "run_times": {"this_property": ["r²SCAN relaxation in a fixed cell for the elastic constants, 13 runs (47 atoms, 36 k-points): from 22 s (4 steps) to 1.8 min (9 steps) on 16 vCPUs, summing to 12 min."]}}